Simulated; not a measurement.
{"formula": "Ag2SnSe3", "space_group": "Fdd2", "property": "effective masses", "method": {"name": "r²SCAN+rVV10 without spin–orbit coupling or phonons, as the bare bands' conductivity masses, averaged over each edge's carriers at 300 K", "program": "The DFT code and BoltzTraP2 26.3.1"}, "notes": ["A carrier's mass is the harmonic mean over directions.", "The distance to the next band is the least at one k-point, among the states within 0.1 eV of the edge.", "Coordinates of k are in the reciprocal axes of the conventional cell.", "The remaining notes are on the crystal's structure and ground state.", "r²SCAN+rVV10 puts Cu's and Ag's filled d levels too high, so such a compound's gap is typically 0.6 to 1.1 eV too narrow, and can close."], "caution": "Some of these results are doubtful; see the notes after them.", "structure": {"cell": {"a": 8.654, "b": 26.114, "c": 11.165}, "sites": [["Ag", "8a", 0, 0, 0], ["Ag", "8a", 0, 0, 0.4082], ["Ag", "16b", 0.0912, 0.1908, 0.4692], ["Sn", "16b", -0.0194, 0.3372, 0.468], ["Se", "16b", -0.0308, 0.4189, 0.3344], ["Se", "16b", 0.0478, 0.0952, 0.363], ["Se", "16b", 0.0284, 0.2409, 0.8351]], "relaxed_in": "r²SCAN+rVV10", "starting_structure": "a calculated one from the Alexandria database"}, "values": {"electron_mass_mₑ": 0.15, "electron_masses_by_direction_mₑ": {"along c": 0.13, "along b": 0.14, "along a": 0.19}, "electron_density_of_states_mass_mₑ": 0.14, "effective_density_of_conduction_states_at_300_K_per_cm3": 1.3e+18, "conduction_bottom_at": "Γ", "distance_to_the_next_conduction_band_eV": 0.89, "hole_mass_mₑ": 1.1, "hole_masses_by_direction_mₑ": {"along b": 0.76, "along c": 0.99, "along a": 2.2}, "hole_density_of_states_mass_mₑ": 1.8, "effective_density_of_valence_states_at_300_K_per_cm3": 6e+19, "valence_top_at": "near k = (0.05, 1, 1)", "distance_to_the_next_valence_band_eV": 0.0}, "ground_state": {"method": "r²SCAN+rVV10", "program": "dft", "energy_above_hull_meV_per_atom": 18, "magnetic_order": "none"}, "notes_on_the_results": {"notes": ["The gap of these bands, 0.37 eV, is well under HSE06's with spin–orbit coupling, 0.88, so a light band's mass is probably too light.", "The remaining notes are on the crystal's structure and ground state.", "The crystal's relaxation moved far from the starting structure."], "on_the_method": {"known_error": "These bands' gap is far from HSE06's, which our tests don't cover, and a light band's mass can then be off by a factor of two or more."}}, "run_times": {"this_property": ["r²SCAN+rVV10 single point with band energies, 6 runs (24 atoms, 48 k-points): from 36 s (bands at 26 k-points) to 3.5 min (bands at 320 k-points) on 16 vCPUs (AMD EPYC), summing to 15 min.", "BoltzTraP2, band interpolation and Boltzmann transport (24 atoms, 5 bands, 571 irreducible k-points): 9 s on 4 vCPUs (AMD EPYC).", "Together these used 4.0 vCPU-hours."]}}